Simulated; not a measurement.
{"formula": "Ba2CaB6O12", "space_group": "R-3", "property": "effective masses", "method": {"name": "r²SCAN without spin–orbit coupling or phonons, as the bare bands' conductivity masses, averaged over each edge's carriers at 300 K", "program": "The DFT code and BoltzTraP2 26.3.1"}, "notes": ["A carrier's mass is the harmonic mean over directions.", "The distance to the next band is the least at one k-point, among the states within 0.1 eV of the edge.", "Coordinates of k are in the reciprocal axes of the conventional cell.", "The remaining notes are on the crystal's structure and ground state.", "The gap in r²SCAN is typically 20 to 30% too narrow, by our tests."], "caution": "Some of these results are doubtful; see the notes after them.", "values": {"electron_mass_mₑ": 0.57, "electron_masses_by_direction_mₑ": {"in the ab plane": 0.71, "along c": 0.42}, "electron_density_of_states_mass_mₑ": 0.58, "effective_density_of_conduction_states_at_300_K_per_cm3": 1.1e+19, "conduction_bottom_at": "Γ", "distance_to_the_next_conduction_band_eV": 1.17, "hole_mass_mₑ": 3.2, "hole_masses_by_direction_mₑ": {"in the ab plane": 2.2, "along c": 21}, "hole_density_of_states_mass_mₑ": 9.6, "effective_density_of_valence_states_at_300_K_per_cm3": 7.4e+20, "valence_top_at": "near k = (0.64, −0.37, 0.37)", "distance_to_the_next_valence_band_eV": 0.11}, "structure": {"cell": {"a": 7.174, "c": 17.607}, "sites": [["Ba", "6c", 0, 0, 0.2084], ["Ca", "3a", 0, 0, 0], ["B", "18f", 0.0463, 0.218, 0.5839], ["O", "18f", 0.0008, 0.2499, 0.9131], ["O", "18f", 0.0443, 0.2104, 0.4142]], "relaxed_in": "r²SCAN", "starting_structure": "a measured one from the Crystallography Open Database"}, "ground_state": {"method": "r²SCAN", "program": "dft", "energy_above_hull_meV_per_atom": 0, "magnetic_order": "none"}, "notes_on_the_results": {"on_the_method": {"known_error": "We have no test on bands as narrow as its holes', whose masses depend strongly on the functional, and whose real carriers often hop as small polarons, while in our tests the electrons' masses of 12 semiconductors were 8% off HSE06's."}}, "run_times": {"this_property": ["r²SCAN single point with band energies, 5 runs (21 atoms, 50 k-points): from 4 s (bands at 40 k-points) to 29 s (bands at 279 k-points) on 16 vCPUs, summing to 83 s.", "r²SCAN single point with band energies, 2 runs (21 atoms, 50 k-points): 10 s (bands at 1 k-point) and 18 s (bands at 28 k-points) on 4 vCPUs (Intel Xeon).", "BoltzTraP2, band interpolation and Boltzmann transport (21 atoms, 5 bands, 569 irreducible k-points): 20 s on 4 vCPUs (Intel Xeon).", "Together these used 25 vCPU-minutes."]}}